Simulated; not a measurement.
{"formula": "LiCu3TiS4", "space_group": "P-43m", "property": "relaxed structure and ground state", "method": {"name": "LAK", "program": "VASP 6.6.1", "in_general": "The crystal is relaxed with density functional theory in VASP, a plane-wave PAW code, using LAK, a meta-GGA functional, with spin. DFT starts from a learned potential's guess (PET-MAD or PET-OMat) where that lies near the starting structure, and from the starting structure too where the guess goes far. A few collinear magnetic orders are tried wherever a moment survives, and the relaxation keeps the starting symmetry unless such an order lowers it. All this is at 0 K, for perfectly ordered crystals, without zero-point energy, spin–orbit coupling, a Hubbard U or long-range dispersion forces. VASP gives the energies, forces and stresses, and our own optimiser moves the atoms and the cell, with the stress corrected for the finite cutoff."}, "values": {"volume_Å3_per_atom": 19.1, "density_g_per_cm3": 3.61, "formation_energy_eV_per_atom": -1.007, "band_gap_eV": 1.76, "least_direct_gap_eV": 2.12, "magnetic_order": "none"}, "structure": {"cell": {"a": 5.56}, "sites": [["Li", "1a", 0, 0, 0], ["Cu", "3c", 0, 0.5, 0.5], ["Ti", "1b", 0.5, 0.5, 0.5], ["S", "4e", 0.262, 0.262, 0.262]], "relaxed_in": "LAK", "starting_structure": "a calculated one, made by putting other elements into a structure from the Materials Project or the Crystallography Open Database and relaxing it with the learned potential PET-OMat", "before_relaxation": {"space_group": "P-43m", "cell": {"a": 5.496}, "sites": [["Li", "1a", 0, 0, 0], ["Cu", "3c", 0, 0.5, 0.5], ["Ti", "1b", 0.5, 0.5, 0.5], ["S", "4e", 0.2599, 0.2599, 0.2599]]}}, "notes_on_the_results": {"notes": ["Relaxed LiCu₃TiS₄: space group P-43m, 9 atoms in the primitive cell, 19.10 Å³ per atom, 3.61 g/cm³", "Neighbours: Li has 4 S at 2.52 Å [LiS₄ tetrahedron]. Cu has 4 S at 2.37 Å and 2 Ti at 2.78 Å [CuS₄ tetrahedron, angles 104 to 112°]. Ti has 4 S at 2.29 Å and 6 Cu at 2.78 Å [TiS₄ tetrahedron]. S has 1 Ti at 2.29 Å, 3 Cu at 2.37 Å and 1 Li at 2.52 Å. The shortest Li–Cu distance is 3.93 Å and Cu–Cu 3.93 Å.", "Formation energy: −1.007 eV per atom, from bcc Li (space group Im-3m), fcc Cu (space group Fm-3m), ω-Ti (space group P6/mmm, ferrimagnetic in LAK, unlike the real metal; LAK puts this form 16 meV per atom lower than hcp Ti) and orthorhombic S₈ (space group Fddd).", "Magnetism: no moments survive from a start with parallel spins.", "Band gap (LAK): 1.76 eV, indirect, from R to X. The least direct gap is 2.12 eV, at a point near k = (0.5, 0.5, 0.3). Here k is in the reciprocal axes of the conventional cell."]}, "run_times": {"this_calculation": ["The learned potential PET-MAD, first guess at the structure, which DFT may not use (9 atoms): 12 s on 4 vCPUs (AMD EPYC).", "VASP, LAK single point, 2 runs (9 atoms): 1.9 min (32 k-points, spin-polarised, light settings) and 1.9 min (108 k-points) on 4 vCPUs (AMD EPYC).", "The learned potential PET-OMat, finite-difference Hessian to precondition DFT's relaxation (9 atoms): 12 s on 4 vCPUs (AMD EPYC).", "VASP, LAK relaxation (9 atoms, 32 k-points, 3 steps): 3.9 min on 4 vCPUs (AMD EPYC).", "VASP, LAK single point with band energies (9 atoms, 54 k-points, bands at 85 k-points): 7.2 min on 4 vCPUs (AMD EPYC).", "Together these used 61 vCPU-minutes."]}}